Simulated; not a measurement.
{"formula": "BaSi2O5", "space_group": "Pnma", "property": "relaxed structure and ground state", "method": {"name": "B3LYP", "program": "dft", "in_general": "The crystal is relaxed with density functional theory in a plane-wave PAW code, using B3LYP, a hybrid functional that was fitted to molecules, with a fifth of exact exchange, with spin. DFT starts from a learned potential's guess (PET-MAD or PET-OMat) where that lies near the starting structure, and from the starting structure too where the guess goes far. A few collinear magnetic orders are tried wherever a moment survives, and the relaxation keeps the starting symmetry unless such an order lowers it. All this is at 0 K, for perfectly ordered crystals, without zero-point energy, spin–orbit coupling, a Hubbard U or long-range dispersion forces. Here r²SCAN relaxes each crystal first and searches its magnetic orders. B3LYP then relaxes it again on a coarser k-mesh, and its energy is corrected to the usual mesh by the change that r²SCAN shows between the two. In HSE06, where we tested it, that leaves an error of about 2 meV per atom in an insulator, and up to 20 in a metal. Where both functionals give a crystal no moments and a gap of over 0.15 eV, and r²SCAN shows that the coarser mesh displaces its structure, that is corrected in the same way."}, "values": {"volume_Å3_per_atom": 15.7, "density_g_per_cm3": 3.62, "formation_energy_eV_per_atom": -3.177, "band_gap_eV": 6.77, "least_direct_gap_eV": 6.95, "magnetic_order": "none"}, "structure": {"cell": {"a": 13.715, "b": 7.774, "c": 4.712}, "sites": [["Ba", "4c", 0.0448, 0.25, 0.2123], ["Si", "8d", 0.1843, 0.5479, 0.6504], ["O", "4c", 0.3365, 0.25, 0.0706], ["O", "8d", 0.0878, 0.0371, 0.7671], ["O", "8d", 0.2194, 0.0478, 0.3572]], "relaxed_in": "B3LYP", "starting_structure": "a measured one from the Crystallography Open Database", "before_relaxation": {"space_group": "Pnma", "cell": {"a": 13.53, "b": 7.69, "c": 4.63}, "sites": [["Ba", "4c", 0.045, 0.25, 0.213], ["Si", "8d", 0.183, 0.55, 0.637], ["O", "4c", 0.348, 0.25, 0.02], ["O", "8d", 0.084, 0.03, 0.772], ["O", "8d", 0.22, 0.06, 0.354]]}}, "measured": ["Measured at an unlisted temperature: a = 13.530 Å, b = 7.690 Å and c = 4.630 Å (Douglass, American Mineralogist 43, 517, 1958; COD 9000082). The relaxed volume is 4.3% larger. In the measured cell, the relaxed fractional coordinates put every atom within 0.29 Å of its measured place."], "notes_on_the_results": {"notes": ["Relaxed BaSi₂O₅: space group Pnma, 32 atoms in the primitive cell, 15.70 Å³ per atom, 3.62 g/cm³", "Neighbours: Ba has 9 O at 2.74 to 3.15 Å. Si has 4 O (1 at 1.58 and 3 at 1.64 Å) [SiO₄ tetrahedron, angles 105 to 118°]. O1 has 2 Si at 1.64 Å (147° apart) and 1 Ba at 3.03 Å. O2 has 1 Si at 1.58 Å and 3 Ba (1 at 2.74, 1 at 2.88 and 1 at 3.15 Å). O3 has 2 Si at 1.64 Å (137° apart) and 1 Ba at 2.95 Å. The shortest Si–Si distance is 3.06 Å and Ba–Si 3.57 Å.", "DFT ends in this structure both from the starting structure and from a learned potential's guess. Those two relaxations were in r²SCAN, from whose result B3LYP went on.", "Formation energy: −3.177 eV per atom, from bcc Ba (space group Im-3m), Si (space group Fd-3m) and O₂ molecules.", "Magnetism: no moments.", "r²SCAN had relaxed the crystal to 15.11 Å³ per atom.", "Band gap (B3LYP): 6.77 eV, indirect, from the zone-boundary point k = (0, 0.5, 0) to Γ. The least direct gap is 6.95 eV, at Γ. On this structure r²SCAN's gap is 5.36 eV, and its least direct gap is 5.55 eV. Here k is in the reciprocal axes of the conventional cell."]}, "run_times": {"this_calculation": ["The learned potential PET-MAD, first guess at the structure, which DFT may not use (32 atoms): 14 s on 4 vCPUs (AMD EPYC).", "r²SCAN single point, 3 runs (32 atoms): from 6 s (6 k-points) to 29 s (24 k-points, spin-polarised) on 4 vCPUs (AMD EPYC), summing to 56 s.", "r²SCAN single point, 2 runs (32 atoms): 8 s (108 k-points) and 40 s (72 k-points) on 16 vCPUs.", "r²SCAN relaxation, 2 runs (32 atoms, 6 steps): 7 s (24 k-points) and 12 s (12 k-points) on 16 vCPUs (AMD EPYC).", "B3LYP relaxation (32 atoms, 6 k-points, 6 steps): 41 s on 16 vCPUs (Intel Xeon).", "r²SCAN single point with band energies, 2 runs (32 atoms, 24 k-points): 10 s (bands at 45 k-points) and 10 s (bands at 8 k-points) on 16 vCPUs.", "B3LYP single point with band energies (32 atoms, 18 k-points, bands at 1 k-point): 2.2 min on 16 vCPUs (Intel Xeon).", "Together these used 75 vCPU-minutes."]}}